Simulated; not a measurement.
{"formula": "BaLa2(Te3O8)(TeO3)2", "space_group": "C2/c", "property": "elastic stiffness", "method": {"name": "r²SCAN, from the stresses under strains of about 1% with the atoms relaxed, at 0 K", "program": "dft", "known_error": "In our tests of r²SCAN on semiconductors and insulators without moments, the bulk modulus was typically 6% from the measured one (167 crystals), and the shear modulus 4%, mostly too high (57)."}, "notes": ["The constants are the independent ones, in Voigt's notation, with x along a and y in the plane of a and b.", "The first three moduli are a polycrystal's, as Hill's means of Reuss's and Voigt's bounds, and they give the sound speeds and the Debye temperature. The hydrostatic bulk modulus is a single crystal's, in the limit of zero pressure. The minimum conductivity is Cahill's estimate of what vibrations alone would carry in the same solid fully disordered, at high temperature, and isn't the crystal's.", "An elastically stable crystal can still have unstable vibrations.", "The values leave out spin–orbit coupling.", "The remaining notes are on the crystal's structure and ground state.", "The gap in r²SCAN is typically 20 to 30% too narrow, by our tests."], "values": {"bulk_modulus_GPa": 49.0, "shear_modulus_GPa": 27.4, "young_modulus_GPa": 69.2, "poisson_ratio": 0.26, "elastically_stable": true, "elastic_constants_GPa": {"C11": 83.0, "C12": 29.5, "C13": 15.6, "C22": 70.7, "C23": 44.9, "C33": 120, "C44": 36.9, "C55": 26.2, "C66": 26.1, "C15": -12.5, "C25": 4.5, "C35": -5.8, "C46": 7.3}, "density_g_per_cm3": 5.77, "hydrostatic_bulk_modulus_GPa": 47.5, "bulk_modulus_bounds_GPa": [47.5, 50.4], "shear_modulus_bounds_GPa": [24.7, 30.1], "universal_anisotropy_index": 1.2, "bulk_over_shear_modulus": 1.79, "young_moduli_along_x_y_z_GPa": [62.0, 42.8, 87.5], "linear_compressibilities_along_x_y_z_per_TPa": [9.33, 6.98, 4.72], "longitudinal_sound_speed_km_per_s": 3.85, "transverse_sound_speed_km_per_s": 2.18, "mean_sound_speed_km_per_s": 2.42, "debye_temperature_K": 282, "minimum_lattice_thermal_conductivity_W_per_m_K": 0.7}, "structure": {"cell": {"a": 19.132, "b": 6.056, "c": 13.326, "beta": 107.97}, "sites": [["Ba", "4c", 0.25, 0.25, 0], ["La", "8f", 0.1746, 0.2251, 0.6692], ["Te", "4e", 0, 0.7063, 0.25], ["Te", "8f", 0.0541, 0.2521, 0.03], ["Te", "8f", 0.1423, 0.2455, 0.3397], ["O", "8f", 0.0599, 0.0987, 0.7071], ["O", "8f", 0.0647, 0.4639, 0.587], ["O", "8f", 0.0819, 0.2891, 0.9052], ["O", "8f", 0.1489, 0.1621, 0.1087], ["O", "8f", 0.1683, 0.2405, 0.4857], ["O", "8f", 0.2015, 0.4836, 0.3202], ["O", "8f", 0.2118, 0.0307, 0.3291]], "relaxed_in": "r²SCAN", "starting_structure": "a calculated one from the Materials Project"}, "ground_state": {"method": "r²SCAN", "program": "dft", "energy_above_hull_meV_per_atom": 0, "magnetic_order": "none"}, "run_times": {"this_property": ["r²SCAN relaxation in a fixed cell for the elastic constants, 9 runs (44 atoms, 30 k-points): from 28 s (4 steps) to 75 s (8 steps) on 16 vCPUs (AMD EPYC), summing to 7.6 min."]}}